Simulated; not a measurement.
{"formula": "YPd2Ag3", "space_group": "P6/mmm", "property": "optical response and colour of a metal", "method": {"name": "r²SCAN", "program": "dft", "known_error": "In our tests on 21 metals, its reflectance near 633 nm missed the measured one by 4 percentage points in the median, but by 19 to 28 in copper, TiN and AuAl₂, and in an earlier test by 38 in VN."}, "notes": ["The spectrum is that of independent particles, without local fields or spin–orbit coupling. The free electrons' damping isn't calculated, but taken as 0.1 eV. The transitions between bands are smeared by 0.1 eV, and their lifetimes, which would smooth peaks and dips, are left out.", "A reflectance is a flat surface's at normal incidence, and the colour is that of its mirror reflection in daylight. They and ε are means over polarisations. The film is free-standing and has that mean ε, and the sunlight is AM1.5G. The sphere is far smaller than the wavelength, and a value for a range is a mean over photon energy. The dip is the lowest clear local minimum from 390 to 750 nm, and its place is only rough.", "r²SCAN puts the filled d bands of Ag too high, so any transitions from them begin too low, in a true metal by some tenths of an eV.", "The lowest plasmon is taken as the first energy at which ε₁ rises through zero with an ε₂ under 2, or under 5 if that zero is sharp. The strongest peak of energy loss can lie far higher."], "values": {"unscreened_plasma_energy_of_free_electrons_eV": 5.13, "least_unscreened_plasma_energy_over_polarisations_eV": 4.44, "polarisation_of_plasmon_and_onset": "along c", "lowest_plasmon_eV": 7.22, "interband_onset_eV": null, "reflectance_percent": {"450 nm": 48, "550 nm": 46, "633 nm": 54, "650 nm": 56}, "permittivity_at_633_nm": {"ε1": -4.1, "ε2": 8.9}, "dip_in_reflectance": {"wavelength_nm": 530, "reflectance_percent": 45}, "interband_ε2": {"0.5 eV": 84, "0.75 eV": 60, "1 eV": 30, "1.25 eV": 17, "1.5 eV": 9.9, "2 eV": 8.7, "3 eV": 13, "5 eV": 4.6}, "plasmonic_quality_−ε1/ε2_at_633_nm": 0.46, "colour_CIELAB": {"L*": 75, "a*": 5, "b*": 0, "C*": 5}, "sunlight_absorbed_by_an_opaque_piece_percent": 34, "daylight_through_a_10_nm_film_percent": 41, "width_of_hyperbolic_range_eV": 0.0, "absorption_of_a_small_sphere_in_water_um2_per_um3": {"400 to 700 nm": 23, "700 to 1350 nm": 5.4}, "mean_interband_ε2_from_800_to_2500_nm": 36}, "structure": {"cell": {"a": 5.352, "c": 4.614}, "sites": [["Y", "1a", 0, 0, 0], ["Pd", "2c", "1/3", "2/3", 0], ["Ag", "3g", 0.5, 0, 0.5]], "relaxed_in": "r²SCAN", "starting_structure": "a guess, made by putting other elements into a known structure and scaling its cell"}, "ground_state": {"method": "r²SCAN", "program": "dft", "energy_above_hull_meV_per_atom": 130, "magnetic_order": "none"}, "notes_on_the_results": {"notes": ["The free electrons' plasma energy is 5.13 eV (4.4 across c and 6.3 along c). The plasmon is given for light polarised along c, where the crystal conducts best. That polarisation's ε₁ first rises through zero at 6.60 eV, but with an ε₂ of 2.3 that is too damped to count as a plasmon. With such a loss a zero counts only if its width is under a fifth of its energy, and this one's width is more than that energy. The lowest zero that is sharp, or has little loss, is the plasmon at 7.22 eV. By axis, the lowest plasmons are: none under 8 eV (a zero at 2.12 eV is too damped) across c and 7.22 eV (a zero at 6.60 eV is too damped) along c.", "Up to 8 eV, the mean ε₂ of the transitions between bands has a local peak of 13 at 3.0 eV. For light polarised along c, the ε₂ of the transitions between bands is already over 1 at 0.3 eV, the lowest energy that is looked at, so no onset is given. A clear window, in which it stays under 1 just above the plasmon, is looked for only where the plasmon lies under 5 eV.", "At 633 nm, by axis, ε is −1.7 + 10i across c and −8.9 + 6.7i along c. Depending on the polarisation, it reflects 46% across c and 70% along c, a contrast of 24 points.", "The absorption of a small sphere of it in water has no strong, clear peak between 0.5 and 5 eV, but rises to 95 μm² per μm³ by 5 eV. The sphere's plasmon needs ε₁ near −3.5 and a small ε₂.", "From 2.13 eV to 2.96 eV, ε₁ is negative for one polarisation and positive for another, and that is the widest of several such stretches. But to count as hyperbolic it has to be larger in size than ε₂ in both, and no such range is 0.05 eV wide. Within that stretch it comes nearest at 2.44 eV, where ε is 1.9 + 12i across c and −4.9 + 9.3i along c."]}, "run_times": {"this_property": ["r²SCAN single point with independent-particle optics (6 atoms, 640 k-points, 102 bands, k·p interpolation between the k-points): 58 s on 4 vCPUs (AMD EPYC)."]}}